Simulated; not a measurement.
{"formula": "Ag2HgGeS4", "space_group": "I-42m", "property": "point defect", "of": {"defect": "interstitial H"}, "method": {"name": "HSE06 supercell at one k-point, with the atoms held where r²SCAN left them after a search in PBEsol, and corrected for its size", "program": "VASP 6.6.1, with our DFT code for the band gap and the permittivities, and pydefect 0.10.1 for the correction", "known_error": "Hydrogen's levels were 0.09 eV from measured ones on average in eight semiconductors."}, "notes": ["Only its likeliest places were calculated, so a lower one may have been missed. Only the nearest neighbours are listed, so longer bonds may be left out.", "A shallow level's depth isn't the hybrid's own, since the model takes its mass and permittivity from the study in r²SCAN.", "The remaining notes are on the crystal's structure and ground state.", "r²SCAN puts Cu's and Ag's filled d levels too high, so such a compound's gap is typically 0.6 to 1.1 eV too narrow, and can close."], "caution": "Some of these results are doubtful; see the notes after them.", "structure": {"cell": {"a": 5.627, "c": 11.701}, "sites": [["Ag", "4d", 0, 0.5, 0.25], ["Hg", "2a", 0, 0, 0], ["Ge", "2b", 0, 0, 0.5], ["S", "8i", 0.2232, 0.2232, 0.3837]], "relaxed_in": "r²SCAN", "starting_structure": "a calculated one from the Alexandria database"}, "values": {"host_band_gap_eV": 1.23, "stable_charges": [1, 0], "transition_levels": [{"charges": "+1/0", "above_valence_band_eV": 1.22, "below_conduction_band_eV": 0.01, "kind": "shallow donor"}]}, "ground_state": {"method": "r²SCAN", "program": "our DFT code", "energy_above_hull_meV_per_atom": 11, "magnetic_order": "none"}, "notes_on_the_results": {"notes": ["Charges from +1 to −1 were calculated, in a supercell of 48 atoms whose images lie 10.6 Å apart. There, at one mean-value k-point, away from Γ, VASP relaxed eleven defect structures with PBEsol, and then, with r²SCAN, the best at each charge that the defect held. A relaxation stops, often at its first step in the second functional, once it is predicted to gain under 4 meV more in the first or 8 meV in the second, and that gain is counted. One that runs out of steps may have up to 50 meV left. The size correction (after Kumagai and Oba) uses a static permittivity of 10.2 to 15.4 by axis, from our DFT code's perturbation theory with r²SCAN. That functional gives this crystal a direct gap of only 0.55 eV, so the permittivity is a rough one, from a coarse k-mesh that avoids the points of high symmetry.", "VASP then ran HSE06 on two of the defect's structures and on the perfect cell, with the atoms held. Those are the states that were stable in r²SCAN or might become so, and the hybrid hasn't tested any other charge. The valence-band top is the perfect cell's highest level, moved by r²SCAN's step from its k-point to the true top, and the gap of 1.2 eV is HSE06's by our DFT code. These values leave out spin–orbit coupling, which narrows the ground state's gap by 0.03 eV.", "As the Fermi level rises through the gap, the defect's charge goes from +1 to 0. (+1/0) is shallow: no deeper state of its electron was found, and a hydrogen-like model with a calculated band mass of 0.14 free-electron masses binds it by roughly 0.011 eV. No negative state was found to be stable in the gap.", "Counting from the valence-band top, the study from r²SCAN's energies, in the same gap, has (+1/0) shallow, about 0.011 eV from the conduction-band bottom by a hydrogen-like model.", "At a charge of +1, it has 1 S at 1.36 Å, and one Ag atom has moved 0.8 Å away from it.", "In HSE06 some of the charge is in a band at a charge of 0, so that state is left out.", "These further numbers aren't settled. A state at a charge of 0 isn't counted, since some of the charge is in a band. If it is counted, then by HSE06's own states, at +1 and 0, (+1/0) lies 0.76 eV inside the conduction band. The energy of so spread an electron depends on the cell. At its one k-point, the perfect crystal's lowest empty level lies 1.05 eV above the conduction-band bottom, and the electron gains up to 0.12 eV by exchange with itself.", "The remaining notes are on the crystal's structure and ground state.", "The crystal lies 11 meV per atom above another structure of this formula, one from the Materials Project in space group Pc."]}, "run_times": {"this_property": ["Our DFT code, HSE06 single point with band energies (8 atoms, 75 k-points, bands at 3 k-points): 53 s on 16 vCPUs (AMD EPYC).", "Our DFT code, r²SCAN single point with band energies (8 atoms, 5×5×5 k-mesh, bands at 4 k-points): 11 s on 4 vCPUs (AMD EPYC).", "Our DFT code, r²SCAN DFPT permittivity and Born charges with their ground state (8 atoms, 75 k-points): 4.5 min on 4 vCPUs (AMD EPYC).", "Our DFT code, r²SCAN DFPT Γ-point phonons with their ground state (8 atoms, 75 k-points): 8.2 min on 16 vCPUs (AMD EPYC).", "pydefect, finite-size charge corrections, 13 runs: 2 to 3 s each on 4 vCPUs (AMD EPYC), summing to 29 s.", "Its runs, timed or not, include those on the perfect crystal, and the semilocal search for the defect's structures."]}}